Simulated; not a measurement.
{"formula": "Cu3MnSe2S2", "space_group": "Cmm2", "property": "phonon spectrum", "method": {"name": "harmonic phonons by finite displacements in r²SCAN", "program": "The DFT code for the forces and phonopy 4.13 for the interpolation, with our own scripts for the force constants and sums", "known_error": "In our tests of r²SCAN on magnetic insulators, mostly with a U, the highest optical frequency at Γ, without any longitudinal shift, was typically 1% from the measured one and at worst 35% (17 crystals), and the entropy, which lacks the spins' part, up to 22% too low (4)."}, "notes": ["The force constants are from frozen waves at 8 distinct wavevectors, on a superlattice that is at least 10 Å across.", "Its magnetic state has less symmetry than its space group, as has any distortion that comes with it, which can split modes, and where it makes two kinds of one named point, the softer is listed.", "The sums over the modes are given whether or not the crystal survives to each temperature, and leave out anharmonicity, thermal expansion and the spins' part.", "An instability between the calculated wavevectors could be missed, as could a weak one to a uniform strain.", "The Debye temperature is that of a Debye spectrum with the same mean frequency, and can lie far from the usual one, which rests on the sound waves.", "The dispersion's lines are in the reciprocal axes of the conventional cell, and run from Γ up to the wave that doubles the primitive cell. A point with * is interpolated, which is least sure for the lowest branches, and can make a real mode imaginary. The moments make some equivalent directions unlike. Each line is only one of those, and its indices don't say which. Without the LO–TO splitting, its longitudinal modes may be too low at ζ = 0, and any interpolated point is less sure.", "Wavevectors q are in the reciprocal axes of the conventional cell.", "The remaining notes are on the crystal's structure and ground state.", "r²SCAN can choose the wrong magnetic order, or give one to a crystal that really has none."], "caution": "Some of these results are doubtful; see the notes after them.", "structure": {"cell": {"a": 7.626, "b": 7.935, "c": 5.511}, "sites": [["Cu", "2a", 0, 0, 0], ["Cu", "4c", 0.25, 0.25, 0.4804], ["Mn", "2a", 0, 0, 0.4924], ["Se", "4d", 0.2503, 0, 0.7342], ["S", "4e", 0, 0.2244, 0.2602]], "relaxed_in": "r²SCAN", "starting_structure": "a calculated one, made by putting other elements into a structure from the Materials Project or the Crystallography Open Database and relaxing it with the learned potential PET-OMat"}, "values": {"has_imaginary_modes": false, "highest_frequency_cm-1": 398, "optical_frequencies_at_gamma_cm-1": [65, 69, 74, 132, 135, 144, 146, 150, 161, 175, 185, 186, 192, 231, 275, 280, 288, 291, 307, 361, 385], "frequencies_at_zone_boundary_cm-1": {"q = (0, 0, 1/2)": [37, 39, 65, 74, 77, 83, 130, 135, 141, 146, 147, 160, 174, 187, 187, 196, 230, 275, 286, 288, 290, 303, 368, 384], "q = (1/2, 1/2, 1/2)": [38, 65, 69, 72, 86, 87, 116, 137, 142, 149, 150, 153, 179, 185, 188, 196, 232, 270, 285, 288, 291, 305, 369, 390], "q = (1/2, 1/2, 0)": [38, 39, 69, 70, 75, 84, 135, 137, 141, 147, 147, 155, 179, 180, 187, 195, 234, 271, 286, 286, 291, 308, 361, 389], "q = (1, 0, 0)": [38, 66, 66, 72, 80, 95, 121, 136, 139, 147, 147, 159, 179, 182, 184, 197, 237, 269, 281, 288, 290, 311, 363, 395], "q = (1, 0, 1/2)": [44, 46, 46, 83, 90, 100, 113, 117, 144, 150, 154, 177, 180, 184, 187, 197, 232, 270, 281, 289, 294, 311, 371, 398]}, "dispersion_cm-1": {"(ζ, 0, 0)": {"ζ = 0": [0, 0, 0, 65, 69, 74, 132, 135, 144, 146, 150, 161, 175, 185, 186, 192, 231, 275, 280, 288, 291, 307, 361, 385], "ζ = 1/4*": [20, 26, 38, 69, 70, 73, 133, 134, 145, 147, 149, 158, 176, 185, 186, 192, 232, 273, 281, 288, 290, 307, 361, 386], "ζ = 1/2*": [40, 46, 61, 71, 72, 75, 132, 137, 144, 146, 149, 153, 177, 184, 185, 194, 233, 270, 283, 287, 290, 308, 362, 390], "ζ = 3/4*": [46, 57, 67, 71, 80, 84, 131, 134, 139, 146, 147, 157, 178, 182, 184, 196, 235, 269, 283, 286, 292, 310, 363, 393], "ζ = 1": [38, 66, 66, 72, 80, 95, 121, 136, 139, 147, 147, 159, 179, 182, 184, 197, 237, 269, 281, 288, 290, 311, 363, 395]}, "(0, ζ, 0)": {"ζ = 0": [0, 0, 0, 65, 69, 74, 132, 135, 144, 146, 150, 161, 175, 185, 186, 192, 231, 275, 280, 288, 291, 307, 361, 385], "ζ = 1/4*": [21, 25, 38, 65, 69, 75, 132, 136, 142, 145, 150, 161, 175, 184, 186, 194, 232, 274, 280, 288, 291, 308, 361, 386], "ζ = 1/2*": [40, 45, 62, 69, 71, 77, 131, 137, 137, 144, 150, 161, 177, 181, 186, 196, 234, 272, 281, 289, 290, 309, 361, 389], "ζ = 3/4*": [44, 56, 64, 76, 76, 89, 124, 135, 138, 145, 149, 160, 179, 180, 185, 197, 236, 270, 281, 289, 290, 310, 362, 393], "ζ = 1": [38, 66, 66, 72, 80, 95, 121, 136, 139, 147, 147, 159, 179, 182, 184, 197, 237, 269, 281, 288, 290, 311, 363, 395]}, "(0, 0, ζ)": {"ζ = 0": [0, 0, 0, 65, 69, 74, 132, 135, 144, 146, 150, 161, 175, 185, 186, 192, 231, 275, 280, 288, 291, 307, 361, 385], "ζ = 1/8*": [14, 15, 30, 66, 70, 74, 132, 135, 144, 146, 149, 161, 175, 185, 186, 193, 231, 275, 280, 288, 291, 307, 362, 385], "ζ = 1/4*": [26, 27, 56, 65, 72, 75, 133, 134, 144, 146, 148, 161, 175, 186, 186, 194, 230, 275, 282, 288, 291, 305, 365, 384], "ζ = 3/8*": [34, 36, 65, 74, 76, 76, 131, 134, 142, 146, 147, 161, 174, 187, 187, 195, 230, 275, 285, 288, 290, 304, 367, 384], "ζ = 1/2": [37, 39, 65, 74, 77, 83, 130, 135, 141, 146, 147, 160, 174, 187, 187, 196, 230, 275, 286, 288, 290, 303, 368, 384]}}, "density_of_states": {"bin_width_cm-1": 20, "percent_of_modes": [0, 2, 8, 11, 4, 1, 9, 14, 6, 13, 0, 4, 0, 4, 12, 4, 0, 0, 4, 4]}, "mean_frequency_cm-1": 184, "mean_frequency_by_element_cm-1": {"Cu": 136, "Mn": 235, "Se": 151, "S": 264}, "debye_temperature_of_the_mean_frequency_K": 353, "widest_gap_cm-1": 50, "branch_groups": [{"branches": 6, "range_cm-1": [0, 100], "kinetic_energy_percent": {"Cu": 55, "Se": 28, "S": 10}}, {"branches": 10, "range_cm-1": [113, 197], "kinetic_energy_percent": {"Cu": 49, "Se": 35}}, {"branches": 1, "range_cm-1": [228, 237], "kinetic_energy_percent": {"Se": 41, "S": 32, "Mn": 20}}, {"branches": 4, "range_cm-1": [269, 294], "kinetic_energy_percent": {"S": 79, "Cu": 16}}, {"branches": 1, "range_cm-1": [303, 311], "kinetic_energy_percent": {"Mn": 56, "Se": 25, "S": 14}}, {"branches": 1, "range_cm-1": [361, 371], "kinetic_energy_percent": {"S": 56, "Mn": 38}}, {"branches": 1, "range_cm-1": [384, 398], "kinetic_energy_percent": {"S": 59, "Mn": 39}}], "zero_point_energy_meV_per_atom": 34.2, "vibrational_free_energy_meV_per_atom": {"50 K": 33, "100 K": 29, "200 K": 10, "298 K": -19, "600 K": -152, "1000 K": -387}, "vibrational_entropy_J_per_K_mol_atoms": {"50 K": 4.2, "100 K": 11.8, "200 K": 24.4, "298 K": 33.2, "600 K": 49.9, "1000 K": 62.5}, "isochoric_heat_capacity_J_per_K_mol_atoms": {"50 K": 7.2, "100 K": 14.8, "200 K": 21.1, "298 K": 23.0, "600 K": 24.4, "1000 K": 24.8}, "isochoric_specific_heat_at_298_K_J_per_g_K": 0.394, "mean_on_site_force_constant_N_per_m": {"Cu": 86, "Mn": 221, "Se": 128, "S": 147}, "rms_displacement_along_one_axis_at_298_K_Å": {"Cu": 0.126, "Mn": 0.096, "Se": 0.108, "S": 0.107}, "rms_displacement_along_one_axis_at_0_K_Å": {"Cu": 0.051, "Mn": 0.044, "Se": 0.044, "S": 0.052}, "rms_displacement_by_axis_at_298_K_Å": {"Cu": {"a": 0.124, "b": 0.127, "c": 0.126}, "Mn": {"a": 0.095, "b": 0.097, "c": 0.096}, "Se": {"a": 0.104, "b": 0.112, "c": 0.108}, "S": {"a": 0.108, "b": 0.104, "c": 0.108}}}, "ground_state": {"method": "r²SCAN", "program": "dft", "energy_above_hull_meV_per_atom": 45, "magnetic_order": "antiferromagnetic"}, "notes_on_the_results": {"notes": ["With so small a gap the electrons are smeared by 0.15 eV, as a metal's are, which can put some of them across it.", "The band gap in r²SCAN is too small for Born charges, so the LO–TO splitting is left out near Γ, and the top of each band of modes may be too low. So may the highest frequency, and any gap between the bands may be too wide or not be real.", "The zone's boundary is listed only where a wave doubles the cell. The softest mode there has 43% of its kinetic energy on Cu and 39% on Se, and moves the atoms mostly along b. Cu moves furthest.", "The forces are those of its calculated antiferromagnetic order at 0 K.", "The remaining notes are on the crystal's structure and ground state.", "In its magnetic order, a distortion strains the crystal by up to 0.2%, which is averaged out in the structure that is given.", "Calculated moments can open a gap as narrow as this crystal's in one that is really a metal, as r²SCAN's do in TaSe₂, though a real gap may also be wider."]}, "run_times": {"this_property": ["r²SCAN single point, 119 runs (spin-polarised): from 1.7 min (16 atoms, 360 k-points) to 9.7 min (32 atoms, 180 k-points) on 16 vCPUs (AMD EPYC), summing to 9.3 h.", "phonopy, phonon spectrum and thermal properties from given force constants (8 atoms): 1 s on 4 vCPUs (Intel Xeon).", "phonopy, phonon density of states from given force constants (8 atoms): 1 s on 4 vCPUs (Intel Xeon).", "phonopy, phonon dispersion from given force constants (8 atoms): 1 s on 4 vCPUs (Intel Xeon).", "Together these used 149 vCPU-hours."]}}